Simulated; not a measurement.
{"formula": "K3Ce(PO4)2", "space_group": "P2_1/m", "property": "magnetic ground state among collinear orders", "method": {"name": "r²SCAN+U (U = 1 eV on Ce)", "program": "dft", "known_error": "On oxides and halides of Ce and uranium we have tested it on only two measured magnets, which are too few to give its error."}, "notes": ["The moments are spins alone, and a site's is that within a sphere whose radius is about 0.4 of its atom's shortest bond.", "This is the lowest state found from 11 collinear starts.", "The electrons with a U may settle in several states, and this is the lowest that a search found in this cell. The moment on Ce is the spin alone, without the orbital moment, which opposes the spin and is usually larger.", "In our tests on UO₂, CeO₂ and CeF₃, the gap in r²SCAN+U was about 1 to 3 eV too narrow (against the measured gaps in Chen and Kaltsoyannis, J. Phys. Chem. C 126, 11426, 2022; Lukens et al., Chemical Science, 2023; and Itoh et al., Journal of Luminescence, 2009)."], "caution": "Some of these results are doubtful; see the notes after them.", "structure": {"cell": {"a": 7.457, "b": 5.662, "c": 9.615, "beta": 90.85}, "sites": [["K", "2e", 0.0089, 0.25, 0.1907], ["K", "2e", 0.3, 0.25, 0.9165], ["K", "2e", 0.8615, 0.25, 0.5939], ["Ce", "2e", 0.5086, 0.25, 0.2912], ["P", "2e", 0.3006, 0.25, 0.5743], ["P", "2e", 0.7382, 0.25, 0.9145], ["O", "2e", 0.2148, 0.25, 0.4268], ["O", "2e", 0.5059, 0.25, 0.5572], ["O", "2e", 0.6809, 0.25, 0.0687], ["O", "2e", 0.9415, 0.25, 0.901], ["O", "4f", 0.2423, 0.0271, 0.6546], ["O", "4f", 0.3414, 0.5275, 0.1578]], "relaxed_in": "r²SCAN+U (U = 1 eV on Ce)", "starting_structure": "a measured one from the Crystallography Open Database"}, "values": {"magnetic_order": "ferromagnetic", "kind_of_order_is_decided_in_this_method": false, "net_moment_μB_per_formula_unit": 1.0, "magnetisation_T": 0.057, "site_moments_μB": {"Ce": 0.95}}, "ground_state": {"method": "r²SCAN+U", "program": "dft", "energy_above_hull_meV_per_atom": 0}, "notes_on_the_results": {"notes": ["The lowest orders that were compared lie within 1 meV per magnetic atom of each other, so in this method the crystal would order only below about 10 K, if at all, unless other pairs of spins couple more strongly.", "The magnetic order is undecided, since the lowest states are too close to rank with confidence. One of them has opposed spins and no net moment, and the values are for another."]}}